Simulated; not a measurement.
{"formula": "C11H12ClO4P", "space_group": "P-1", "property": "relaxed structure and formation energy", "method": {"name": "r²SCAN+rVV10", "program": "dft", "known_error": "On molecular and organic crystals with hydrogen in our tests, none with a Hubbard U, it put 14 formation energies 0.1 eV per atom below their measured enthalpies, and made volumes 5% too small, on average. Its competing phases and elements may have used any of our builds. Put on one zero, their energies agreed within 0.13 meV per atom in nine of ten, but about one magnetic run in fifty ended in another state."}, "notes": ["The hull is built from a list of measured and predicted phases of these elements, in the same method. Most of those were relaxed by a learned potential and then loosely by DFT, which in a few left the potential's cell as it was.", "The formation energy leaves out zero-point energy, which matters with so much hydrogen.", "The cohesive energy is relative to free atoms, and not to free molecules.", "An organic compound can lie far above the hull and still keep, since its bonds change only over high barriers.", "The groups are judged by their atoms' distances, and leave out bonds to metals.", "A label such as C1 counts that element's sites, in the structure's order.", "The formation energy is relative to graphite, H₂ molecules, black P (measured enthalpies usually start from red P or else from white P, which lies higher), O₂ molecules and Cl₂ molecules.", "Our list of phases has no other structure of this formula, so none was compared.", "In a crystal of molecules, the gap in r²SCAN+rVV10 was typically 35 to 45% narrower than by G₀W₀ in our tests."], "caution": "Some of these results are doubtful; see the notes after them.", "values": {"formation_energy_eV_per_atom": -0.352, "energy_above_hull_meV_per_atom": 237, "cohesive_energy_eV_per_atom": 4.8, "band_gap_eV": 2.72, "gap_is_direct": true, "least_direct_gap_eV": 2.72, "density_g_per_cm3": 1.61, "volume_Å3_per_atom": 9.75, "magnetic_order": "none", "covalent_groups_of_non_metals_per_formula_unit": {"C11H12ClO4P": 1}, "dimensions_of_bonding": 0, "is_polar": false, "nearest_neighbours_Å": {"C–H": 1.08, "C–C": 1.33, "C–O": 1.36, "P–O": 1.47, "C–Cl": 1.74}, "neighbours": {"C1, C4, C6, C8 and C9": "1 H at 1.08 to 1.09 Å and 2 C at 1.33 to 1.49 Å (C–C–C 119 to 121°)", "C2": "2 C at 1.33 and 1.45 Å (122° apart) and 1 Cl at 1.74 Å", "C3": "3 C (1 at 1.40, 1 at 1.41 and 1 at 1.45 Å)", "C5": "1 O at 1.36 Å and 2 C at 1.39 and 1.41 Å", "C7 and C11": "3 H at 1.09 Å and 1 O at 1.44 to 1.45 Å", "C10": "1 H at 1.10 Å, 1 O at 1.43 Å, 1 C at 1.49 Å (O–C–C 115°) and 1 P at 1.84 Å", "H1, H2, H3, H4, H5, H6, H7, H8, H9, H10, H11 and H12": "1 C at 1.08 to 1.10 Å", "P": "3 O (1 at 1.47 and 2 at 1.58 Å) and 1 C at 1.84 Å", "O1": "2 C at 1.36 and 1.43 Å (120° apart)", "O2 and O3": "1 C at 1.44 to 1.45 Å and 1 P at 1.58 Å (C–O–P 118 to 122°)", "O4": "1 P at 1.47 Å", "Cl": "1 C at 1.74 Å"}, "lowest_mixture_of_other_formulas": [{"formula": "C", "share_of_atoms": 0.31}, {"formula": "H3PO4", "space_group": "P2_1/c", "share_of_atoms": 0.221, "formation_energy_eV_per_atom": -1.641, "structure_is_from": "the Materials Project"}, {"formula": "CH4", "space_group": "I-43m", "share_of_atoms": 0.207, "formation_energy_eV_per_atom": -0.258, "structure_is_from": "the Materials Project"}, {"formula": "(H3O)Cl", "space_group": "R3m", "share_of_atoms": 0.138, "formation_energy_eV_per_atom": -0.969, "structure_is_from": "the Materials Project"}, {"formula": "C4H12PCl", "space_group": "P6_3mc", "share_of_atoms": 0.124, "formation_energy_eV_per_atom": -0.318, "structure_is_by_analogy": true}], "energy_above_that_mixture_meV_per_atom": 237}, "structure": {"cell": {"a": 7.172, "b": 7.74, "c": 10.895, "alpha": 80.62, "beta": 71.45, "gamma": 87.9}, "sites": [["C", "2i", 0.0384, 0.1345, 0.24], ["C", "2i", 0.0627, 0.681, 0.1007], ["C", "2i", 0.064, 0.495, 0.1507], ["C", "2i", 0.1041, 0.2345, 0.8947], ["C", "2i", 0.1186, 0.5942, 0.804], ["C", "2i", 0.1318, 0.7731, 0.7591], ["C", "2i", 0.2009, 0.6719, 0.4272], ["C", "2i", 0.2209, 0.2197, 0.1959], ["C", "2i", 0.2324, 0.3991, 0.1521], ["C", "2i", 0.2973, 0.3271, 0.8299], ["C", "2i", 0.3044, 0.2248, 0.477], ["H", "2i", 0.0277, -0.0059, 0.2734], ["H", "2i", 0.1083, 0.0966, 0.9322], ["H", "2i", 0.1511, 0.6305, 0.3515], ["H", "2i", 0.1187, 0.602, 0.5235], ["H", "2i", 0.1835, 0.8127, 0.4252], ["H", "2i", 0.1749, 0.2541, 0.4467], ["H", "2i", 0.2736, 0.8394, 0.7283], ["H", "2i", 0.352, 0.1467, 0.198], ["H", "2i", 0.3741, 0.4662, 0.1175], ["H", "2i", 0.394, 0.2928, 0.8902], ["H", "2i", 0.3312, 0.0846, 0.4861], ["H", "2i", 0.4307, 0.2971, 0.4055], ["P", "2i", 0.4215, 0.2435, 0.6764], ["O", "2i", 0.289, 0.5141, 0.8097], ["O", "2i", 0.2635, 0.2824, 0.603], ["O", "2i", 0.4034, 0.6257, 0.4071], ["O", "2i", 0.4807, 0.0599, 0.7001], ["Cl", "2i", 0.2863, 0.7935, 0.0309]], "relaxed_in": "r²SCAN+rVV10", "before_relaxation": {"source": "a measured one from the Crystallography Open Database", "space_group": "P-1", "cell": {"a": 7.268, "b": 7.886, "c": 11.314, "alpha": 82.8, "beta": 71.56, "gamma": 87.26}, "sites": [["C", "2i", 0.0419, 0.1597, 0.2347], ["C", "2i", 0.0652, 0.6872, 0.1044], ["C", "2i", 0.0669, 0.5058, 0.1506], ["C", "2i", 0.0982, 0.2294, 0.8904], ["C", "2i", 0.1101, 0.578, 0.8116], ["C", "2i", 0.1232, 0.7507, 0.7689], ["C", "2i", 0.2037, 0.7018, 0.416], ["C", "2i", 0.2186, 0.2393, 0.1988], ["C", "2i", 0.2312, 0.4109, 0.1564], ["C", "2i", 0.2887, 0.3158, 0.8339], ["C", "2i", 0.326, 0.2384, 0.4838], ["H", "2i", 0.042, 0.05, 0.258], ["H", "2i", 0.099, 0.123, 0.92], ["H", "2i", 0.129, 0.655, 0.386], ["H", "2i", 0.175, 0.672, 0.5058], ["H", "2i", 0.184, 0.8196, 0.419], ["H", "2i", 0.229, 0.286, 0.445], ["H", "2i", 0.25, 0.806, 0.745], ["H", "2i", 0.326, 0.178, 0.2], ["H", "2i", 0.348, 0.463, 0.13], ["H", "2i", 0.368, 0.292, 0.882], ["H", "2i", 0.371, 0.114, 0.485], ["H", "2i", 0.447, 0.28, 0.436], ["P", "2i", 0.4235, 0.2352, 0.687], ["O", "2i", 0.2779, 0.4982, 0.8202], ["O", "2i", 0.289, 0.2921, 0.6044], ["O", "2i", 0.397, 0.6476, 0.3683], ["O", "2i", 0.4664, 0.0533, 0.7009], ["Cl", "2i", 0.2848, 0.7921, 0.0388]]}}, "measured": ["The calculation began from the structure of COD 2006606 (Olszak et al., Acta Crystallographica C, 1997, doi:10.1107/S010827019700735X)."], "notes_on_the_results": {"notes": ["DFT reaches this structure both by itself and after a learned potential has taken the relaxation's first steps. No distortion of lower symmetry was looked for, except any that an order of spins or orbitals brings, so the crystal may be unstable against one.", "The crystal's relaxation moved far from the starting structure.", "Its volume ends 7% smaller than in the measured structure from which it began. The calculation leaves out thermal and zero-point expansion.", "The strongest bonds, judged by their lengths, form separate C₁₁H₁₂PO₄Cl groups, and the shortest contact between those is H–H at 2.20 Å. Between atoms other than H it is O–O at 3.10 Å.", "No moments survive from a start with parallel spins.", "The band gap is direct, at the zone-boundary point k = (0, 0, 0.5). The conduction bands are as low at Γ, to within 0.01 eV. Here k is in the reciprocal axes of the conventional cell."]}, "run_times": {"relaxation_and_ground_state": ["The learned potential PET-MAD, first guess at the structure, which DFT may not use (58 atoms): 42 s on 4 vCPUs (AMD EPYC).", "r²SCAN+rVV10 single point, 2 runs (58 atoms, 18 k-points, spin-polarised): 14 to 15 s each on 16 vCPUs (AMD EPYC).", "r²SCAN+rVV10 relaxation, 5 runs (58 atoms): from 16 s (18 k-points, 2 steps) to 58 s (18 k-points, 20 steps) on 16 vCPUs (AMD EPYC), summing to 3.0 min.", "r²SCAN+rVV10 single point with band energies, 2 runs (58 atoms, 18 k-points): 13 s (bands at 37 k-points) and 72 s (bands at 107 k-points) on 16 vCPUs (AMD EPYC).", "Together these used 81 vCPU-minutes."]}}